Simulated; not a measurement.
{"formula": "RbTbCdTe3", "space_group": "Cmcm", "property": "electric field gradients and quadrupole couplings", "method": {"name": "r²SCAN+rVV10", "program": "our DFT code", "known_error": "In our tests on 74 crystals, 83 quadrupole couplings of various elements lay typically 10% from the measured ones, and within 25% four times in five, though small ones can be far off."}, "notes": ["The gradients are for atoms at rest. Vzz is the tensor's principal value of largest size. A coupling is the size of eQVzz/h, for the isotope's tabulated quadrupole moment Q (Stone, IAEA, INDC(NDS)-0833, 2021). A site's number counts its element's sites in the structure's order.", "Spin–orbit coupling is left out, which can move the gradients at and beside Te. In our tests it moved some heavy elements' by next to nothing, and Bi's in Bi₂Se₃ by over half.", "Any hyperfine field from the 4f moments of Tb is left out.", "The remaining notes are on the crystal's structure and ground state.", "Tb is calculated as trivalent, with its 4f electrons held in the core, so their moment and levels are left out. Its PAW file is pslibrary's, regenerated with an added f projector that was set by agreement with VASP.", "The gap in r²SCAN+rVV10 is typically 20 to 30% too narrow, by our tests.", "With spin–orbit coupling a gap in r²SCAN+rVV10 is usually too narrow, so it needn't be nearer the real one than the gap without.", "The ground state's values with spin–orbit coupling are our DFT code's without it, plus the changes that VASP finds in r²SCAN, since our DFT code can't add it with our PAW files that hold 4f electrons in the core."], "caution": "Some of these results are doubtful; see the notes after them.", "values": {"sites": {"Rb": {"Vzz_1e21_V_per_m2": -0.49, "asymmetry": 0.17, "Vzz_axis": "along c", "isotope": "87Rb", "quadrupole_coupling_size_MHz": 1.57, "highest_NQR_line_MHz": 0.79}, "Tb": {"Vzz_1e21_V_per_m2": null}, "Cd": {"Vzz_1e21_V_per_m2": -4.89, "asymmetry": 0.51}, "Te1": {"Vzz_1e21_V_per_m2": -12.1, "asymmetry": 0.85}, "Te2": {"Vzz_1e21_V_per_m2": 24.2, "asymmetry": 0.12}}}, "structure": {"cell": {"a": 4.488, "b": 15.999, "c": 11.753}, "sites": [["Rb", "4c", 0, 0.2484, 0.25], ["Tb", "4a", 0, 0, 0], ["Cd", "4c", 0, 0.5389, 0.25], ["Te", "4c", 0, 0.9289, 0.25], ["Te", "8f", 0, 0.3695, 0.5484]], "relaxed_in": "r²SCAN+rVV10", "starting_structure": "a calculated one from the Open Quantum Materials Database"}, "ground_state": {"method": "r²SCAN+rVV10", "program": "our DFT code", "energy_above_hull_meV_per_atom": 0, "magnetic_order_without_4f_moments": "none"}, "notes_on_the_results": {"notes": ["In 10²¹ V/m², Vzz comes out as +7.61 (asymmetry 0.13) at Tb. That isn't given as a value, since the 4f electrons are frozen as a round shell, which leaves out their own gradient.", "Where the asymmetry is near 1, Vzz's sign and axis say little.", "The remaining notes are on the crystal's structure and ground state.", "The ground state's band edges weren't searched for again with spin–orbit coupling, so its gap with that may be too wide."]}, "run_times": {"this_property": ["Our DFT code, r²SCAN+rVV10 single point with electric field gradients (12 atoms, 120 k-points): 44 s on 4 vCPUs (AMD EPYC)."]}}